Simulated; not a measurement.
{"formula": "Ho2HgO4", "space_group": "C2/m", "property": "band gap under pressure", "method": {"name": "r²SCAN, from cells of slightly less and more volume with the shape and atoms relaxed, at 0 K", "program": "our DFT code", "known_error": "In our tests of r²SCAN on nine mostly stiff crystals without moments, the gap's dE/d ln V was on average 1.0 eV from the measured one and its dE/dP 7 meV per GPa, though a soft crystal's error per GPa can be many times that; none of those tests used our PAW files with 4f in the core."}, "notes": ["With 4f held in the core, the band edges are those of the other electrons, and the real crystal may have a 4f level between them.", "The slopes leave out spin–orbit coupling, which can change them.", "The remaining notes are on the crystal's structure and ground state.", "Ho is calculated as trivalent, with its 4f electrons held in the core, so their moment and levels are left out. Its PAW file is pslibrary's, regenerated with an added f projector that was set by agreement with VASP.", "The gap in r²SCAN is usually too narrow, but the 4f levels that are left out, above all Pr's and Tb's, can really lie inside a wide gap, and make the real one narrower still.", "The ground state's values with spin–orbit coupling are our DFT code's without it, plus the changes that VASP finds in r²SCAN, since our DFT code can't add it with our PAW files that hold 4f electrons in the core."], "caution": "Some of these results are doubtful; see the notes after them.", "values": {"gap_slope_with_pressure_meV_per_GPa": null, "gap_slope_with_log_volume_eV": null, "least_direct_gap_slope_with_log_volume_eV": -1.03, "hydrostatic_bulk_modulus_GPa": 125}, "structure": {"cell": {"a": 13.477, "b": 3.58, "c": 10.008, "beta": 122.64}, "sites": [["Ho", "4i", 0.1188, 0, 0.4617], ["Ho", "4i", 0.3401, 0, 0.1993], ["Hg", "4i", 0.3869, 0, 0.8387], ["O", "4i", 0.0825, 0, 0.6526], ["O", "4i", 0.2669, 0, 0.3872], ["O", "4i", 0.298, 0, 0.946], ["O", "4i", 0.4653, 0, 0.7181]], "relaxed_in": "r²SCAN", "starting_structure": "a measured one from the Crystallography Open Database"}, "ground_state": {"method": "r²SCAN", "program": "our DFT code", "energy_above_hull_meV_per_atom": 0, "band_gap_eV": 2.71, "band_gap_with_spin_orbit_eV": 2.71, "magnetic_order_without_4f_moments": "none"}, "notes_on_the_results": {"notes": ["With 2% less and more volume (steps of 0.02 in ln V), and the shape and atoms relaxed, the pressure changes by +2.61 and −2.38 GPa, which is a bulk modulus of 125 GPa. Each 1% of volume changes a by 0.30%, b by 0.40% and c by 0.14%, and the angles too.", "The r²SCAN gap changes by +11 meV when squeezed and by −19 meV when stretched. Those make no single slope, as the top of the valence bands moves to another k-point when stretched. The squeezed side alone gives a dE/d ln V of −0.56 eV and the stretched side −0.97, and neither counts as a result.", "The least direct gap changes by +22 meV when squeezed and by −19 meV when stretched, so its dE/d ln V is −1.03 eV and its dE/dP is 8.2 meV per GPa."]}, "run_times": {"this_property": ["Our DFT code, r²SCAN relaxation in a fixed cell, 7 runs (14 atoms, 225 k-points): from 20 s (4 steps) to 29 s (5 steps) on 16 vCPUs (AMD EPYC), summing to 2.7 min.", "Our DFT code, r²SCAN single point with band energies, 2 runs (14 atoms, 54 k-points, bands at 63 k-points): 14 to 15 s each on 4 vCPUs (AMD EPYC).", "Our DFT code, r²SCAN single point with band energies (14 atoms, 54 k-points, bands at 63 k-points): 8 s on 16 vCPUs (AMD EPYC).", "Together these used 47 vCPU-minutes."]}}